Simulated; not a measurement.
{"material": "amorphous Ge₁₃Se₆₂Te₂₅", "nominal_atomic_percent": {"Ge": 13.0, "Se": 62.0, "Te": 25.0}, "how_its_cells_were_made": "A learned potential (a NEP) cooled 6 melts of about 100 atoms (starting temperature 1200 K) at 0.7 K/ps, under 0.3 GPa, and another, PET-MAD, annealed them. VASP, in r²SCAN+rVV10 without spin, then relaxed each glass's atoms and volume at 0 K. The melts were cooled under a load, which was chosen to bring six trial glasses near their measured densities. So fast a quench leaves more disorder than a real glass has, and the composition may really crystallise or unmix.", "cell": "Number 5 of 6. One cell's values scatter about the glass's.", "atoms_in_the_cell": {"Ge": 13, "Se": 62, "Te": 25}, "structure": {"method": "A learned potential's quench, last relaxed in r²SCAN+rVV10 by our DFT code.", "cubic_cell_side_angstrom": 14.836, "positions_angstrom": {"Ge": [[12.57, 6.29, 14.59], [14.5, 4.88, 2.3], [8.52, 9.18, 1.9], [8.55, 0.28, 13.84], [0.89, 2.24, 5.1], [2.92, 14.49, 3.34], [14.48, 14.81, 11.91], [6.1, 2.61, 13.25], [2.89, 1.26, 12.0], [12.84, 1.63, 7.18], [9.24, 12.06, 1.0], [2.63, 13.52, 14.61], [5.39, 7.76, 0.58]], "Se": [[2.57, 10.04, 9.15], [11.15, 6.44, 1.66], [7.15, 11.08, 1.66], [1.21, 3.91, 6.68], [13.91, 4.36, 0.07], [3.35, 7.8, 9.28], [5.19, 9.0, 13.43], [14.13, 10.81, 1.63], [2.15, 0.51, 1.27], [4.06, 14.22, 12.82], [2.45, 1.4, 9.65], [1.46, 6.42, 2.49], [14.79, 2.61, 2.93], [12.32, 4.03, 11.65], [1.58, 12.7, 4.15], [10.91, 6.6, 9.48], [5.16, 13.79, 3.06], [0.81, 9.54, 4.73], [4.75, 1.44, 9.05], [9.26, 12.87, 13.57], [14.03, 1.72, 10.34], [11.08, 5.94, 12.81], [14.44, 0.41, 5.93], [12.77, 6.19, 3.38], [8.7, 13.31, 6.62], [8.86, 8.27, 4.07], [0.76, 13.2, 8.64], [12.5, 13.91, 12.84], [7.11, 4.85, 9.63], [0.78, 12.91, 11.04], [3.13, 12.13, 5.85], [12.37, 8.16, 6.29], [7.79, 7.32, 0.64], [9.56, 10.25, 5.08], [11.45, 10.13, 11.8], [5.68, 8.9, 6.1], [3.12, 1.42, 4.92], [0.89, 1.53, 13.26], [5.86, 12.59, 9.0], [13.95, 8.2, 14.21], [9.67, 13.85, 2.48], [7.56, 0.66, 1.15], [4.09, 3.32, 12.26], [4.45, 8.8, 2.45], [10.62, 1.75, 6.31], [5.51, 1.72, 0.53], [12.4, 0.45, 9.21], [10.57, 10.1, 1.09], [10.25, 13.17, 8.31], [6.3, 8.66, 9.86], [4.45, 5.55, 0.26], [0.72, 12.37, 13.92], [8.4, 9.65, 10.21], [10.22, 1.99, 13.67], [12.05, 12.3, 6.89], [7.13, 0.82, 12.03], [2.76, 7.02, 11.43], [4.87, 14.36, 7.74], [13.52, 10.01, 3.71], [7.69, 4.38, 13.35], [3.94, 11.76, 0.63], [11.42, 3.42, 4.76]], "Te": [[10.25, 3.04, 10.69], [5.21, 11.62, 4.49], [8.24, 4.51, 2.57], [5.11, 6.97, 4.31], [13.73, 8.29, 11.69], [13.45, 4.15, 7.55], [7.66, 10.87, 6.79], [6.66, 6.86, 7.88], [4.09, 11.52, 10.55], [6.71, 6.18, 11.78], [14.0, 13.43, 1.89], [12.16, 0.71, 14.72], [13.97, 11.3, 8.12], [5.54, 4.49, 6.19], [10.46, 4.34, 8.19], [0.78, 7.12, 5.47], [10.18, 2.6, 2.72], [10.26, 8.27, 7.74], [14.24, 7.53, 7.93], [6.13, 3.19, 3.78], [2.84, 10.22, 13.68], [11.96, 13.64, 3.67], [9.44, 8.9, 12.46], [3.64, 4.87, 2.55], [0.49, 5.98, 11.06]]}}, "density": {"method": "The volume that VASP's r²SCAN+rVV10 gave after the learned potential's quench.", "known_error": "It was about 4% under the measured density in 32 chalcogenide glasses and films.", "g_per_cm3": 4.59}, "thermal_conductivity": {"method": "Calculated by the harmonic theory of Allen and Feldman, in r²SCAN+rVV10 without spin, by our plane-wave PAW DFT code. That relaxed the cell's atoms again at its volume, to 0.003 eV/Å, and found its force constants by perturbation theory, at 300 eV and Γ. They were interpolated to 4×4×4 wavevectors. The long-ranged forces of the Born charges are left out in this cell, where the filled and empty levels at that k-point, which may be a defect's, lie within 0.5 eV, and the levels there are smeared by 0.05 eV. A mode's diffusivity sums its couplings to the others by the heat flux, and we gave that sum's delta function a Gaussian's standard deviation of 0.33 meV, which is four spacings of the lower half of the modes. The modes have Bose–Einstein statistics, and the structure is frozen at every temperature. Anharmonicity, the long free paths of sound waves, any electrons' heat and a film's interfaces are left out.", "known_error": "It usually reads low, and it failed its check on changes. For about 35 chalcogenide glasses and films at room temperature, it gave a median of about 0.75 of the measured value, and 0.6 to 1.15 for eight in ten. Most bulk selenides read about 0.7, as did Ge₂Sb₂Te₅, the best-measured film, while one laboratory's films and two Te-rich glasses mostly read high. It followed the changes among bulk Ge–Ga–Se glasses, but among like tellurides it did worse than assuming none. Other temperatures are unchecked, and many such glasses soften or crystallise below 600 K.", "cautions": ["Some of these results are doubtful; see the notes after them."], "at_300_k_w_per_m_k": 0.135, "along_x_y_and_z_at_300_k_w_per_m_k": [0.134, 0.117, 0.156], "by_temperature_w_per_m_k": {"100 K": 0.127, "150 K": 0.132, "200 K": 0.134, "250 K": 0.135, "300 K": 0.135, "400 K": 0.136, "500 K": 0.136, "600 K": 0.136}, "notes_on_the_results": {"cautions": ["In this cell, some interpolated modes away from Γ are imaginary, and are left out."]}}, "run_times": ["r²SCAN+rVV10 relaxation, perturbation theory and Allen–Feldman sums in our DFT code (100 atoms): 2,921 s on 16 vCPUs (AMD EPYC)."]}